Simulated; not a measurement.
{"film": "Ir", "face": "Ir(100)", "precursor": "Ir(MeCp)(cod)", "co_reactants": ["H2"], "abbreviations": {"MeCpH": "1-methylcyclopentadiene, C6H8", "MeCp": "methylcyclopentadienyl, C6H7", "cod": "1,5-cyclooctadiene, C8H12"}, "about": "A calculated cycle of thermal atomic layer deposition (ALD), in growth on one face of the film itself, so it says nothing of nucleation on another material. Its values are calculated, and use a measurement only where they say so. The precursor and the process may never have been tried, and volatility wasn't calculated. * marks an adsorbed species, (g) a gas and (s) a solid. Formulas show which atoms are joined, and no multiple bonds.", "caveat": "In rev-vdW-DF2's tests of this slab with Cl, CO and an adatom, a finer k-mesh than the energies' moved an energy of adsorption by up to 0.009 eV (0.5%), a wider cell (where the site was the same) by 0.02 eV (0.9%), and more held layers by 0.06 eV (3.3%), where the percentages are of those energies' mean size. This face is as it was cut. A real clean Ir(100) takes on a denser, nearly hexagonal top layer, which many adsorbates undo, and which wasn't calculated.", "series": ["Thermal ALD on Ir(100) with H2, in which the metal's precursor changes", "Thermal ALD on Ir(100) from Ir(MeCp)(cod), in which the co-reactant changes", "Thermal ALD from Ir(MeCp)(cod) and H2, in which the film or its face changes"], "conditions": "Ir(MeCp)(cod) at 10 Pa for 2 s, then H2 at 100 Pa for 10 s, each followed by 5 s in vacuum.", "method": {"slab": "The slab was cut from the crystal at rev-vdW-DF2's lattice (a = 3.859 Å), and is 7.7 Å thick, with its lowest 60% of atoms held. In rev-vdW-DF2 its surface energy is 22% above that of the lowest face that was tried, (111).", "dft": "Plane-wave PAW DFT in our DFT code. Each adsorbed fragment and each step was calculated alone on a slab about 11 to 14 Å wide. Learned potentials proposed poses and paths, and rev-vdW-DF2 gave the structures and the adsorbates' harmonic vibrations. r²SCAN+rVV10, optB88-vdW and RPBE are single points on those. optB88-vdW is close kin to rev-vdW-DF2, so their agreement shows little. RPBE has no dispersion, and can leave a molecule unbound on those structures, which acts as a false barrier to its landing, so its kinetics means little for bulky precursors.", "network": "The steps were listed by rule: the loss of each ligand, the scissions of small fragments, chosen transfers of H and of ligands, and the ways to volatile products. A step outside that list may be faster. A metal complex or silane that any of our cycles doses is taken only in the pose in which it lands, even where a step makes it on the face. Some have a form that is lower by 0.2 to about 2 eV, so such a step can be far too slow. A larger ligand breaks down only by the one or two routes that a rough search with the learned potential PET-MAD found easiest, and takes H in one order. That choice matters: for one Ru precursor, adding other cycles' carbon fragments cut the growth 7 to 600 times, and the precursor's own deposition thousands of times.", "rates": "Harmonic transition-state theory, on the adsorbates' own modes less a saddle's lowest, with those under 50 cm⁻¹ raised to that, and ideal gases with their full entropy. There's no tunnelling, and equivalent paths count once. Diffusion and a molecule's landing in its adsorbed state are assumed to have no barrier. An atom joins or leaves a solid, with no barrier, as a bare adatom. On a flat face a lone one usually lies well above the solid, so the last ligand may leave more easily at a real step or island. A metal atom can also do so with one of the face's O, as at a kink, and in a further run with one halogen. Either can give etching, which may or may not be real. Where DFT's layers of a compound film's own elements, or of Al or Zn, gather into islands, atoms also pass straight between those and the solids, which can speed etching as well as growth, though a step's values are a lone adatom's. Other atoms first have to leave theirs.", "simulation": "Our own mean-field rate equations, with 15 sites a nm² and nothing fitted to measurements, ran from the clean face for up to 100 cycles. Residues can go on building up for thousands, so even a growth that isn't marked as still changing may later fall, or stop. By-products never return, one with a metal, Si or B but no C or H leaves no faster than its vapour pressure in that functional allows (where it isn't also a reactant, and the calculated solids and 100 Pa of O2 can make it up; RPBE's is often many powers of ten above the others', and can give false etching), and the face keeps its structure. In a cycle, residues stay on top and block the face, and a solid that their chemical potentials favour is only noted. The precursor was also run by itself, on the steps that all its cycles on this face share, and once more with its metal's carbides, nitrides, oxides and phosphides free to grow and one atomic layer of the film within reach. Any carbon of its own can also become graphite, with no barrier, in a third such run, and in no other. In those three its own O, and its N except on a nitride, are crowded as its other fragments are. No other solid has a surface of its own, so the model can miss the growth of an oxide that ends a real window. The cycles ended sooner only where they repeated exactly, or were very slow to integrate. Any others are marked as still changing if their deposit varied by over 5% plus 0.005 atoms a nm² in the last 30, unless they swing. A swing's mean can depend on the time steps. Bare foreign adatoms that are under 1e-20 a site name no solid, unless the face also holds islands of them, or bare carbon chains.", "crowding": "A fragment's binding weakens as in DFT's layers of it, or of one with the same two or more atoms other than H, and steeply beyond the densest, which a small cell can make too sharp for a large ligand. Any other, and NH3, is raised by the layer's spreading pressure times its van der Waals footprint, and if it's volatile by at most its binding. Any attraction in DFT's layers is left out, unless single atoms gather into islands. A gas with a calculated vapour pressure counts as volatile above 1e-4 Pa, a sharp switch that can itself start or stop the growth. Only this cycle's own layers lend their curves, so another cycle on this face may crowd the same fragment differently. A molecule that may lie on top of the layer takes almost no room, so one that evaporates slowly can pile up past a layer. A metal complex's saddle is raised as its reactants are, and any other by the mean of its two sides. There are no hydrogen bonds between unlike species, so NH3 and H2O are hindered too much. In 5678 of our rev-vdW-DF2 calculations of a fragment or a saddle in a layer of another, made after this rule was chosen, the mean rise was 0.52 eV, and 0.80 eV by this rule, whose mean error was 0.50 eV (77% of the rises' mean size). 40% of those layers were of O, CO, Cl or F, and 75% on pure metals. A full layer can jam, since a step's products need their whole size in it, which can give a false lack of growth. Growth can be very sensitive to those sizes: making one residue 7% smaller cut one cycle's a hundredfold, and giving fragments that differ only in H their own sizes, in place of one, moved some onsets by over 200 K, in several functionals alike. The model also assumes that H crowds only H, that bare metal atoms crowd only each other, that a co-reactant's own O, N, halogen, Si, B, Al or Zn species crowd only each other (but for O beside a halide or oxide precursor), and that all the rest crowd each other. In DFT's layers those groups do crowd each other. The assumption stands in for a real layer's defects and for reactions on top of it, so the groups' amounts can add up to more than a real face holds. One further run has a single group. Where a layer was calculated in two cells, and its lone fragment binds more strongly in the wider one than in the narrower, that gain is left out, as is any smaller repulsion."}, "checks_against_measurements": ["This model missed our pass mark against published processes (70% of each outcome right, and temperatures within 50 K, better than guessing their median and 75% in order). So did an earlier version, whose cases guided its changes. It ran at its own doses, on flat faces, and is fitted to no case, but wasn't built blind to any. Growth counted, self-limited or not, at any temperature that the paper tried, unless one foreign solid stayed favoured. The figures are rev-vdW-DF2's. Its new cases are too few for a pass. Of 6 processes that grew the metal, it grew it in 3, but all of those are just old cases with one more dose. In 6 that grew an oxide or a nitride, it grew no metal, but nothing else either. For 7 precursors, its temperatures of decomposition were a mean 219 K from the published ones (42% of the absolute temperature; +162 K with its sign), or 120 K (23%; +40 K) if their carbon can become graphite, against 85 K for guessing their median. Many of the published ones are only upper bounds, and one is disputed. On the old cases, which are no test of the changes, it grew the metal in 19 of the 24 that did (RPBE in 4, and rev-vdW-DF2 in 2 if every adsorbate crowds every other), and wrongly in 3 of the 11 that didn't. It was off by 78 K (16%; +58 K) in 18 lowest reported temperatures of growth, against 47 K for guessing, and by 267 K (50%; +255 K) in 8 of decomposition, or 126 K (24%; +37 K) with graphite, against 86 K. Temperatures outside 50 to 650 °C count as those ends, and without graphite 9 of the 15 precursors didn't decompose below 650 °C. Most of the processes that grew the metal burn the ligands of Ru, Rh or Ir, and none confirms the model's growth from a chloride, or of a silicide or an aluminide.", "The model also missed our pass mark on published processes for Co, Cu, Ni, Pt, W and four nitrides, with no silicide or aluminide among them. They were listed beforehand, but the model was then changed after runs on closely related cycles, and a few weren't calculated. In rev-vdW-DF2 it grew the metal in 13 of 15 that did (7 if every adsorbate crowds every other, and 4 in RPBE), though two of those were only a Cu precursor's own decomposition. The count stayed at 13 until more of nitrogen's steps were added, which made it 14, but that came after these results had been seen, so the gain is no test. It grew the metal in just 2 of 12 more that had been set aside as poorer tests. It grew a conducting nitride in 2 of 10 that did, and only from 450 °C. Of 28 that gave an oxide, another nitride or nothing, it wrongly grew the conductor in 11 (4 with that crowding), and nothing in 14. With O₂ or O₃ as the only co-reactant, all 12 processes of Co, Cu, Ni and W really gave oxides, but it gave the metal in 7. It was off by a mean 122 K (23% of the absolute temperature; +89 K with its sign) in 11 lowest reported temperatures of growth, most of all on the nitrides, against 79 K for guessing their median. In 11 temperatures of decomposition, many only bounds and none on Cu or Ni, it was off by 264 K (51%; +264 K), or 135 K (26%; +84 K) with graphite, against 66 K. Those figures count as 650 °C the 2 that didn't grow below that, and the 7 that didn't decompose (1 with graphite).", "Against the tabulated enthalpies of 26 whole reactions of 12 precursors (halides, carbonyls and RuO₄), for each molecule of precursor, the mean absolute error was 1.57 eV (47% of the mean size) in rev-vdW-DF2, 1.59 (47%) in r²SCAN+rVV10, 1.94 (57%) in optB88-vdW and 1.76 (52%) in RPBE. Every one was too far uphill in every method, so the methods' spread doesn't show this error. VASP repeated three of them in all but RPBE, and was a further 0.05 to 0.36 eV uphill (2% to 13% of the error). In rev-vdW-DF2, 93 differences between them of over 0.3 eV (5.1 on average) were 15% off, and 95% had the right sign. So rev-vdW-DF2 missed our pass mark (0.5 eV and 15%). For 3 that burn two precursors' ligands, the mean absolute error was 5.53 eV (8.9% of the mean size) in rev-vdW-DF2, 4.46 (7.1%) in r²SCAN+rVV10, 5.67 (9.1%) in optB88-vdW and 4.88 (7.8%) in RPBE. So rev-vdW-DF2 missed our pass mark (the same).", "Against 15 barriers of small molecules on Ru, Rh, Ir and NiAl, derived from measurements (three are those of functionals that match molecular beams, one of them RPBE), the mean absolute error was 0.41 eV (46% of the mean size) in rev-vdW-DF2, 0.50 (55%) in r²SCAN+rVV10, 0.35 (39%) in optB88-vdW and 0.16 (18%) in RPBE. On average rev-vdW-DF2 put the 7 from the gas 0.56 eV (77%) too low, the 5 splittings on the surface 0.29 eV (31%) too low and the 3 recombinations 0.28 eV (22%) too high. In rev-vdW-DF2, 29 differences between them of over 0.2 eV (0.87 on average) were 58% off, and 86% had the right sign. So rev-vdW-DF2 missed our pass mark (0.2 eV and 25%, with differences under 50% off and 85% right in sign). RPBE met it. Trends between faces are barely tested. No measured case had a halogen, a precursor or a large ligand, or was on Mo or a silicide.", "Against 9 binding energies of H, O and small molecules on Ru, Rh and Ir, derived from measurements, the mean absolute error was 0.33 eV (29% of the mean size) in rev-vdW-DF2, 0.49 (43%) in r²SCAN+rVV10, 0.33 (29%) in optB88-vdW and 0.29 (25%) in RPBE. In rev-vdW-DF2, all of them were too strong. RPBE's error is mostly that of NH₃ and two alkanes, which it binds too weakly or not at all. In rev-vdW-DF2, 7 differences between them of over 0.2 eV (0.61 on average) were 25% off, and 100% had the right sign. So rev-vdW-DF2 missed our pass mark (0.2 eV and 25%, with differences under 50% off and 85% right in sign). Trends between faces are barely tested. No measured case had a halogen, a precursor or a large ligand, or was on Mo or a compound."], "this_network": {"fragments": 83, "steps": {"with a saddle": 98, "with no saddle on their lowest proposed path": 2, "with an estimated top": 5, "dropped, since a fragment of theirs falls apart by itself": 1, "left out for want of a value": 1}, "layers": 8, "left_out": ["C2H5* → CH3* + CH2*"]}, "how_steps_are_given": "Each functional's list is the reaction energy and the barrier (electronic, in eV), and log10 of the rate constant per second at 200, 300 and 400 °C. All are for the bare face, and count from reactants that lie apart, so crowding changes them. A rate is the constant times each reactant's coverage, and a landing's is for one site at its dose's pressure. The bonds and the prefactor are rev-vdW-DF2's, and the prefactor goes with the electronic barrier at 300 °C. The lists of fastest steps rank only scissions, chosen transfers and desorption, and not additions or most other reverse steps, which may be faster.", "cycle": {"simulation": "rev-vdW-DF2's at 350 °C", "outcome": "self-limited growth", "its last cycle's balance for each Ir atom, to two figures, without traces but with side reactions, which an endless supply of gas can make huge": "Ir(MeCp)(cod)(g) + 18 H2(g) → Ir(s) + 0.13 C2H4(g) + 14 CH4(g)", "route": "One closed route along that cycle's net flows, for one unit of Ir. Others run beside it, so its net reaction needn't be the balance.", "net": {"reaction": "Ir(MeCp)(cod)(g) + 37/2 H2(g) → Ir(s) + 14 CH4(g)", "electronic energy, and free energy at 200, 300 and 400 °C with each gas at 1 bar, in eV": {"rev-vdW-DF2": [-14.79, -10.08, -9.65, -9.15], "r²SCAN+rVV10": [-16.59, -11.88, -11.45, -10.95], "optB88-vdW": [-14.78, -10.07, -9.64, -9.14], "RPBE": [-16.85, -12.14, -11.71, -11.22]}, "agreement": "The functionals agree on the sign at 300 °C, where they differ by up to 2.07 eV, or 20% of its mean size.", "by_other_methods": {"about": "Enthalpy at 298 K, partly from measurement. The gases and the solid's free atoms are in each method, in Gaussians, with rev-vdW-DF2's vibrations. The atoms condense by their elements' measured enthalpies of sublimation (CRC Handbook, 2000), and a compound forms from its elements in rev-vdW-DF2. It has no spin–orbit coupling, whose lowering of a heavy atom would put deposition further downhill. No rate or simulation uses it. Against the tabulated enthalpies of 12 reductions of gaseous halides and oxides by H₂, the mean absolute error was 0.46 eV (20% of the mean size) in ωB97M-V, 0.55 (23%) in ωB97M(2) and 0.35 (15%) in CCSD(T). So ωB97M-V missed our pass mark (0.5 eV and 15%). On the 26 reactions by which the slabs' methods were checked, the mean absolute error was 0.72 eV (21% of the mean size) in ωB97M-V, 0.85 (25%) in ωB97M(2) and 0.32 (9.4%) in CCSD(T). On the 3 that burn ligands, the mean absolute error was 1.68 eV (2.7% of the mean size) in ωB97M-V, 1.68 (2.7%) in ωB97M(2) and 0.32 (2.1%) in CCSD(T) (on the 1 that gave a value). No scored case had Rh or Ir.", "enthalpy_at_25_°C_eV": {"CCSD(T)": -12.64, "ωB97M-V": -13.34, "ωB97M(2)": -12.47}}}, "doses": [{"dose": "Ir(MeCp)(cod)", "sum": "Ir(MeCp)(cod)(g) + 1/2 C* → Ir(s) + CCHCHCCCHCHC* + 1/2 CCHCHCC* + CCHCC* + 13/2 H2(g)", "steps": [{"step": "Ir(MeCp)(cod)(g) → Ir(MeCp)(cod)*", "rev-vdW-DF2": [-1.7, 0.0, 3.6, 3.6, 3.5], "r²SCAN+rVV10": [-2.11, 0.0, 3.6, 3.6, 3.5], "optB88-vdW": [-1.71, 0.0, 3.6, 3.6, 3.5], "RPBE": [0.1, 0.1, -2.6, -2.3, -2.1]}, {"step": "Ir(MeCp)(cod)* → Ir(cod)* + (MeCp)*", "note": "Its top isn't a converged saddle, but is held where a learned potential's was.", "rev-vdW-DF2": [-4.06, 0.15, 11.5, 11.7, 11.8], "r²SCAN+rVV10": [-4.36, 0.11, 11.9, 12.0, 12.1], "optB88-vdW": [-4.0, 0.19, 11.0, 11.3, 11.5], "RPBE": [-3.33, 0.23, 10.6, 11.0, 11.2], "log10_prefactor": 13.0}, {"step": "Ir(cod)* → Ir(cyclo[CCH2CH2CHCHCH2CH2CH])* + H*", "rev-vdW-DF2": [-0.24, 0.55, 8.3, 9.1, 9.6], "r²SCAN+rVV10": [-0.46, 0.46, 9.3, 9.9, 10.3], "optB88-vdW": [-0.04, 0.7, 6.7, 7.7, 8.4], "RPBE": [0.33, 0.92, 4.4, 5.8, 6.8], "bonds_at_the_saddle": "C–H 1.43 Å", "log10_prefactor": 13.9}, {"step": "Ir(cyclo[CCH2CH2CHCHCH2CH2CH])* → Ir* + cyclo[CCH2CH2CHCHCH2CH2CH]*", "note": "In DFT further bonds parted beyond its top.", "rev-vdW-DF2": [0.47, 2.0, 3.9, 5.3], "r²SCAN+rVV10": [0.46, 1.11, 2.6, 4.5, 5.7], "optB88-vdW": [0.44, 1.26, 1.0, 3.1, 4.6], "RPBE": [0.76, 1.67, -3.3, -0.5, 1.6], "bonds_at_the_saddle": "Ir–C 2.31 Å", "log10_prefactor": 14.2}, {"step": "cyclo[CCH2CH2CHCHCH2CH2CH]* → cyclo[CCCH2CH2CHCHCH2CH2]* + H*", "rev-vdW-DF2": [-0.8, 0.12, 12.7, 12.8, 12.8], "r²SCAN+rVV10": [-0.87, 0.08, 13.0, 13.0, 13.1], "optB88-vdW": [-0.7, 0.16, 12.2, 12.4, 12.5], "RPBE": [-0.66, 0.16, 12.2, 12.3, 12.5], "bonds_at_the_saddle": "C–H 1.45 Å", "log10_prefactor": 13.8}, {"step": "cyclo[CCCH2CH2CHCHCH2CH2]* → cyclo[CCCH2CH2CCHCH2CH2]* + H*", "rev-vdW-DF2": [-0.44, 0.19, 11.9, 12.1, 12.3], "r²SCAN+rVV10": [-0.63, 0.16, 12.3, 12.4, 12.5], "optB88-vdW": [-0.42, 0.26, 11.2, 11.6, 11.8], "RPBE": [-0.45, 0.26, 11.2, 11.5, 11.8], "bonds_at_the_saddle": "C–H 1.53 Å", "log10_prefactor": 13.8}, {"step": "cyclo[CCCH2CH2CCHCH2CH2]* → cyclo[CCCH2CH2CCCH2CH2]* + H*", "rev-vdW-DF2": [-0.57, 0.11, 12.9, 12.9, 12.9], "r²SCAN+rVV10": [-0.53, 0.2, 11.9, 12.1, 12.2], "optB88-vdW": [-0.5, 0.18, 12.1, 12.2, 12.4], "RPBE": [-0.44, 0.22, 11.7, 11.9, 12.1], "bonds_at_the_saddle": "C–H 1.46 Å", "log10_prefactor": 13.9}, {"step": "cyclo[CCCH2CH2CCCH2CH2]* → cyclo[CCCH2CH2CCCH2CH]* + H*", "rev-vdW-DF2": [-0.18, 0.83, 6.0, 7.3, 8.2], "r²SCAN+rVV10": [-0.3, 0.66, 7.8, 8.8, 9.4], "optB88-vdW": [-0.1, 0.91, 5.2, 6.6, 7.6], "RPBE": [-0.09, 0.88, 5.4, 6.8, 7.8], "bonds_at_the_saddle": "C–H 1.55 Å", "log10_prefactor": 14.6}, {"step": "cyclo[CCCH2CH2CCCH2CH]* → cyclo[CCCH2CH2CCCHCH]* + H*", "rev-vdW-DF2": [-0.14, 1.13, 3.8, 5.6, 6.9], "r²SCAN+rVV10": [-0.26, 1.06, 4.6, 6.3, 7.5], "optB88-vdW": [-0.09, 3.3, 5.2, 6.6], "RPBE": [-0.09, 1.17, 3.4, 5.3, 6.6], "bonds_at_the_saddle": "C–H 1.55 Å", "log10_prefactor": 15.6}, {"step": "cyclo[CCCH2CH2CCCHCH]* → cyclo[CCCH2CHCCCHCH]* + H*", "rev-vdW-DF2": [-0.08, 0.92, 4.6, 6.1, 7.1], "r²SCAN+rVV10": [-0.2, 0.89, 4.9, 6.3, 7.3], "optB88-vdW": [0.0, 1.01, 3.6, 5.3, 6.4], "RPBE": [0.04, 1.05, 3.3, 5.0, 6.2], "bonds_at_the_saddle": "C–H 1.35 Å", "log10_prefactor": 14.2}, {"step": "cyclo[CCCH2CHCCCHCH]* → CCH2CHCCCHCHC*", "rev-vdW-DF2": [-0.76, 1.25, 1.0, 3.2, 4.8], "r²SCAN+rVV10": [-0.9, 1.35, -0.1, 2.3, 4.0], "optB88-vdW": [-0.79, 1.19, 1.7, 3.8, 5.3], "RPBE": [-0.77, 1.22, 1.3, 3.5, 5.1], "bonds_at_the_saddle": "C–C 2.02 Å", "log10_prefactor": 14.2}, {"step": "CCH2CHCCCHCHC* → CCHCHCCCHCHC* + H*", "rev-vdW-DF2": [-0.18, 0.79, 6.2, 7.4, 8.3], "r²SCAN+rVV10": [-0.28, 0.78, 6.3, 7.5, 8.4], "optB88-vdW": [-0.1, 0.87, 5.3, 6.7, 7.7], "RPBE": [-0.06, 0.89, 5.1, 6.5, 7.5], "bonds_at_the_saddle": "C–H 1.47 Å", "log10_prefactor": 14.4}, {"step": "(MeCp)* → cyclo[C(CH2)CHCHCHCH]* + H*", "rev-vdW-DF2": [-0.45, 0.55, 7.6, 8.5, 9.1], "r²SCAN+rVV10": [-0.57, 0.52, 8.0, 8.8, 9.3], "optB88-vdW": [-0.39, 0.62, 6.8, 7.8, 8.5], "RPBE": [-0.3, 0.67, 6.3, 7.4, 8.2], "bonds_at_the_saddle": "C–H 1.31 Å", "log10_prefactor": 13.3}, {"step": "cyclo[C(CH2)CHCHCHCH]* → cyclo[C(CH)CHCHCHCH]* + H*", "rev-vdW-DF2": [0.1, 0.78, 6.2, 7.4, 8.2], "r²SCAN+rVV10": [0.04, 0.77, 6.3, 7.4, 8.3], "optB88-vdW": [0.23, 0.91, 4.8, 6.2, 7.2], "RPBE": [0.24, 0.91, 4.8, 6.2, 7.2], "bonds_at_the_saddle": "C–H 1.53 Å", "log10_prefactor": 14.2}, {"step": "cyclo[C(CH)CHCHCHCH]* → CHCHCHCHCCH*", "rev-vdW-DF2": [-0.37, 0.8, 5.0, 6.4, 7.4], "r²SCAN+rVV10": [-0.49, 0.8, 5.0, 6.5, 7.5], "optB88-vdW": [-0.37, 0.82, 4.7, 6.2, 7.3], "RPBE": [-0.37, 0.81, 4.9, 6.3, 7.4], "bonds_at_the_saddle": "C–C 1.97 Å", "log10_prefactor": 13.5}, {"step": "CHCHCHCHCCH* → CHCHCCHCCH* + H*", "rev-vdW-DF2": [-0.09, 0.67, 7.7, 8.7, 9.4], "r²SCAN+rVV10": [-0.19, 0.64, 8.1, 9.0, 9.7], "optB88-vdW": [-0.01, 0.78, 6.6, 7.8, 8.7], "RPBE": [-0.01, 0.75, 6.9, 8.0, 8.8], "bonds_at_the_saddle": "C–H 1.39 Å", "log10_prefactor": 14.6}, {"step": "CHCHCCHCCH* → CHCHCCHCC* + H*", "rev-vdW-DF2": [0.18, 0.94, 4.5, 6.1, 7.2], "r²SCAN+rVV10": [0.07, 0.92, 4.7, 6.2, 7.3], "optB88-vdW": [0.25, 1.0, 3.9, 5.5, 6.7], "RPBE": [0.23, 0.98, 4.1, 5.7, 6.9], "bonds_at_the_saddle": "C–H 1.48 Å", "log10_prefactor": 14.3}, {"step": "CHCHCCHCC* → CCHCC* + C2H2*", "rev-vdW-DF2": [0.06, 1.3, -0.1, 2.2, 3.9], "r²SCAN+rVV10": [0.03, 1.33, -0.4, 2.0, 3.6], "optB88-vdW": [0.06, 1.31, -0.2, 2.1, 3.8], "RPBE": [0.02, 1.31, -0.2, 2.1, 3.8], "bonds_at_the_saddle": "C–C 2.07 Å", "log10_prefactor": 13.6}, {"step": "C2H2* → CHC* + H*", "rev-vdW-DF2": [0.21, 0.94, 4.5, 6.1, 7.2], "r²SCAN+rVV10": [0.11, 0.92, 4.7, 6.2, 7.3], "optB88-vdW": [0.27, 1.0, 3.9, 5.6, 6.8], "RPBE": [0.26, 0.98, 4.1, 5.7, 6.9], "bonds_at_the_saddle": "C–H 1.47 Å", "log10_prefactor": 14.3}, {"step": "2 CHC* → CCHCHC*", "times": "1/2", "rev-vdW-DF2": [0.29, 1.6, -4.2, -1.2, 0.9], "r²SCAN+rVV10": [0.35, 1.71, -5.4, -2.2, 0.0], "optB88-vdW": [0.3, 1.59, -4.2, -1.2, 0.9], "RPBE": [0.27, 1.64, -4.6, -1.6, 0.6], "bonds_at_the_saddle": "C–C 2.00 Å", "log10_prefactor": 12.8}, {"step": "CCHCHC* + C* → CCHCHCC*", "times": "1/2", "rev-vdW-DF2": [0.43, 1.81, -6.1, -2.7, -0.4], "r²SCAN+rVV10": [0.5, 2.0, -8.0, -4.4, -1.7], "optB88-vdW": [0.3, 1.79, -5.9, -2.6, -0.2], "RPBE": [0.45, 1.8, -5.9, -2.6, -0.3], "bonds_at_the_saddle": "C–C 1.87 Å", "log10_prefactor": 13.2}, {"step": "2 H* → H2*, with no saddle by assumption", "times": "13/2", "note": "Many starts of H2* fell apart as they relaxed on the learned potential PET-MAD, so the simulation lets it split and rejoin with no saddle, beside any path that has one. DFT didn't test that.", "reaction_energy_eV": {"rev-vdW-DF2": 1.24, "r²SCAN+rVV10": 1.51, "optB88-vdW": 1.13, "RPBE": 1.04}}, {"step": "H2* → H2(g)", "times": "13/2", "rev-vdW-DF2": [0.05, 0.05, 11.7, 11.6, 11.6], "r²SCAN+rVV10": [0.07, 0.07, 11.5, 11.5, 11.4], "optB88-vdW": [0.06, 0.06, 11.5, 11.5, 11.5], "RPBE": [-0.03, 0.0, 12.6, 12.3, 12.2], "log10_prefactor": 12.1}, {"step": "Ir* → Ir(s)", "reaction_energy_eV": {"rev-vdW-DF2": -0.85, "r²SCAN+rVV10": -0.91, "optB88-vdW": -0.74, "RPBE": -0.7}}]}, {"dose": "H2", "sum": "CCHCHCCCHCHC* + 1/2 CCHCHCC* + CCHCC* + 25 H2(g) → 14 CH4(g) + 1/2 C*", "steps": [{"step": "CCHCHCCCHCHC* → CHCHCCCHCHC* + C*", "rev-vdW-DF2": [-0.45, 1.45, -1.2, 1.4, 3.2], "r²SCAN+rVV10": [-0.53, 1.59, -2.7, 0.2, 2.2], "optB88-vdW": [-0.36, 1.48, -1.5, 1.2, 3.0], "RPBE": [-0.43, 1.39, -0.5, 2.0, 3.7], "bonds_at_the_saddle": "C–C 2.02 Å", "log10_prefactor": 14.2}, {"step": "CHCHCCCHCHC* → CCHCHCC* + C2H2*", "rev-vdW-DF2": [-0.05, 1.35, -0.7, 1.7, 3.4], "r²SCAN+rVV10": [-0.14, 1.39, -1.1, 1.4, 3.2], "optB88-vdW": [-0.06, 1.36, -0.9, 1.6, 3.3], "RPBE": [-0.1, 1.36, -0.9, 1.6, 3.3], "bonds_at_the_saddle": "C–C 2.02 Å", "log10_prefactor": 13.6}, {"step": "CCHCHCC* → CCHCHC* + C*", "times": "3/2", "rev-vdW-DF2": [-0.43, 1.38, -0.4, 2.0, 3.8], "r²SCAN+rVV10": [-0.5, 1.5, -1.7, 1.0, 2.9], "optB88-vdW": [-0.3, 1.49, -1.6, 1.1, 3.0], "RPBE": [-0.45, 1.35, -0.1, 2.3, 4.0], "bonds_at_the_saddle": "C–C 1.87 Å", "log10_prefactor": 14.2}, {"step": "CCHCHC* → 2 CHC*", "times": "3/2", "rev-vdW-DF2": [-0.29, 1.3, 0.1, 2.4, 4.0], "r²SCAN+rVV10": [-0.35, 1.35, -0.5, 1.9, 3.6], "optB88-vdW": [-0.3, 1.29, 0.2, 2.5, 4.1], "RPBE": [-0.27, 1.37, -0.6, 1.8, 3.5], "bonds_at_the_saddle": "C–C 2.00 Å", "log10_prefactor": 13.9}, {"step": "H2(g) → H2*", "times": "25", "rev-vdW-DF2": [-0.05, 0.0, 5.8, 5.7, 5.7], "r²SCAN+rVV10": [-0.07, 0.0, 5.8, 5.7, 5.7], "optB88-vdW": [-0.06, 0.0, 5.8, 5.7, 5.7], "RPBE": [0.03, 0.03, 5.8, 5.7, 5.7]}, {"step": "H2* → 2 H*, with no saddle by assumption", "times": "25", "note": "Many starts of H2* fell apart as they relaxed on the learned potential PET-MAD, so the simulation lets it split and rejoin with no saddle, beside any path that has one. DFT didn't test that.", "reaction_energy_eV": {"rev-vdW-DF2": -1.24, "r²SCAN+rVV10": -1.51, "optB88-vdW": -1.13, "RPBE": -1.04}}, {"step": "CCHCC* + H* → CHCCHC*", "rev-vdW-DF2": [-0.35, 0.7, 5.6, 6.9, 7.8], "r²SCAN+rVV10": [-0.25, 0.77, 4.8, 6.2, 7.3], "optB88-vdW": [-0.39, 0.7, 5.6, 6.9, 7.8], "RPBE": [-0.42, 0.69, 5.7, 7.0, 7.9], "bonds_at_the_saddle": "C–H 1.51 Å", "log10_prefactor": 13.0}, {"step": "CHCCHC* → 2 CHC*", "rev-vdW-DF2": [-0.23, 1.36, -0.3, 2.1, 3.9], "r²SCAN+rVV10": [-0.32, 1.38, -0.5, 1.9, 3.7], "optB88-vdW": [-0.22, 1.4, -0.8, 1.7, 3.5], "RPBE": [-0.25, 1.36, -0.3, 2.1, 3.9], "bonds_at_the_saddle": "C–C 1.84 Å", "log10_prefactor": 14.1}, {"step": "CHC* + H* → C2H2*", "times": "5", "rev-vdW-DF2": [-0.21, 0.73, 5.1, 6.5, 7.4], "r²SCAN+rVV10": [-0.11, 0.81, 4.2, 5.8, 6.8], "optB88-vdW": [-0.27, 0.73, 5.1, 6.5, 7.4], "RPBE": [-0.26, 0.72, 5.2, 6.6, 7.5], "bonds_at_the_saddle": "C–H 1.47 Å", "log10_prefactor": 12.9}, {"step": "C2H2* → 2 CH*", "times": "6", "rev-vdW-DF2": [-0.46, 1.28, 0.3, 2.6, 4.2], "r²SCAN+rVV10": [-0.61, 1.28, 0.4, 2.7, 4.3], "optB88-vdW": [-0.34, 1.27, 0.4, 2.7, 4.3], "RPBE": [-0.44, 1.28, 0.3, 2.6, 4.2], "bonds_at_the_saddle": "C–C 2.02 Å", "log10_prefactor": 13.9}, {"step": "C* + H* → CH*", "times": "2", "rev-vdW-DF2": [-0.09, 0.95, 3.2, 4.9, 6.2], "r²SCAN+rVV10": [-0.01, 1.04, 2.1, 4.1, 5.5], "optB88-vdW": [-0.13, 0.96, 3.1, 4.9, 6.1], "RPBE": [-0.14, 0.94, 3.3, 5.0, 6.2], "bonds_at_the_saddle": "C–H 1.46 Å", "log10_prefactor": 13.3}, {"step": "CH* + H* → CH2*", "times": "14", "rev-vdW-DF2": [0.81, 1.09, 1.9, 3.9, 5.3], "r²SCAN+rVV10": [0.95, 1.15, 1.2, 3.3, 4.8], "optB88-vdW": [0.68, 1.08, 1.9, 3.9, 5.3], "RPBE": [0.71, 1.07, 2.0, 4.0, 5.4], "bonds_at_the_saddle": "C–H 1.45 Å", "log10_prefactor": 13.4}, {"step": "CH2* + H* → CH3*", "times": "14", "rev-vdW-DF2": [0.41, 0.53, 7.2, 8.3, 9.0], "r²SCAN+rVV10": [0.46, 0.58, 6.7, 7.9, 8.7], "optB88-vdW": [0.39, 0.54, 7.2, 8.2, 9.0], "RPBE": [0.36, 0.51, 7.5, 8.5, 9.2], "bonds_at_the_saddle": "C–H 1.55 Å", "log10_prefactor": 12.9}, {"step": "CH3* + H* → CH4*", "times": "14", "rev-vdW-DF2": [0.41, 0.77, 5.6, 7.1, 8.2], "r²SCAN+rVV10": [0.62, 0.89, 4.2, 6.0, 7.3], "optB88-vdW": [0.26, 0.72, 6.0, 7.5, 8.5], "RPBE": [-0.02, 0.63, 7.0, 8.3, 9.3], "bonds_at_the_saddle": "C–H 1.43 Å", "log10_prefactor": 13.8}, {"step": "CH4* → CH4(g)", "times": "14", "rev-vdW-DF2": [0.14, 0.14, 11.2, 11.3, 11.3], "r²SCAN+rVV10": [0.2, 0.2, 10.6, 10.8, 10.9], "optB88-vdW": [0.18, 0.18, 10.8, 11.0, 11.1], "RPBE": [-0.11, 0.0, 13.0, 13.1, 13.1], "log10_prefactor": 12.6}]}]}, "competing_reactions": {"fastest_steps_of_each_reactant_and_ligand": {"Ir(MeCp)(cod)*": [{"step": "Ir(MeCp)(cod)* → Ir(cod)* + (MeCp)*", "values": "as above"}, {"step": "Ir(MeCp)(cod)* + H* → Ir(cod)* + MeCpH*", "note": "Its top isn't a converged saddle, but is held where a learned potential's was.", "rev-vdW-DF2": [-3.34, 0.08, 11.2, 11.3, 11.4], "r²SCAN+rVV10": [-3.5, 0.03, 11.8, 11.7, 11.7], "optB88-vdW": [-3.34, 0.14, 10.6, 10.8, 10.9], "RPBE": [-2.68, 0.18, 10.2, 10.4, 10.6], "log10_prefactor": 12.0}, {"step": "Ir(MeCp)(cod)* → Ir(cyclo[CCH2CH2CHCHCH2CH2CH])(MeCp)* + H*", "rev-vdW-DF2": [-3.46, 0.65, 8.1, 9.0, 9.6], "r²SCAN+rVV10": [-3.86, 0.58, 8.7, 9.5, 10.1], "optB88-vdW": [-3.24, 0.67, 7.9, 8.8, 9.5], "RPBE": [-2.0, 0.94, 5.0, 6.4, 7.5], "bonds_at_the_saddle": "C–H 1.56 Å", "log10_prefactor": 14.7}, {"step": "Ir(MeCp)(cod)* → Ir(MeCp)(cod)(g)", "rev-vdW-DF2": [1.7, 1.7, 0.1, 3.2, 5.3], "r²SCAN+rVV10": [2.11, 2.11, -4.2, -0.4, 2.3], "optB88-vdW": [1.71, 1.71, 0.0, 3.1, 5.2], "RPBE": [-0.1, 0.0, 13.0, 13.1, 13.1], "log10_prefactor": 18.1}], "H2*": [{"step": "H2* → 2 H*, with no saddle by assumption", "values": "as above"}, {"step": "H2* → H2(g)", "values": "as above"}], "(MeCp)*": [{"step": "(MeCp)* → cyclo[C(CH2)CHCHCHCH]* + H*", "values": "as above"}], "cod*": [{"step": "cod* → cyclo[CH2CH2CHCHCH2CHCHCH]* + H*", "rev-vdW-DF2": [-0.71, 0.35, 9.4, 10.0, 10.4], "r²SCAN+rVV10": [-0.87, 0.33, 9.7, 10.2, 10.6], "optB88-vdW": [-0.64, 0.4, 8.9, 9.6, 10.0], "RPBE": [-0.58, 0.43, 8.6, 9.3, 9.8], "bonds_at_the_saddle": "C–H 1.18 Å", "log10_prefactor": 13.1}, {"step": "cod* → cyclo[CCH2CH2CHCHCH2CH2CH]* + H*", "rev-vdW-DF2": [-0.25, 0.53, 9.2, 9.9, 10.5], "r²SCAN+rVV10": [-0.43, 0.51, 9.4, 10.1, 10.6], "optB88-vdW": [-0.1, 0.6, 8.5, 9.3, 9.9], "RPBE": [-0.06, 0.6, 8.5, 9.4, 10.0], "bonds_at_the_saddle": "C–H 1.51 Å", "log10_prefactor": 14.6}, {"step": "cod* → cod(g)", "rev-vdW-DF2": [2.84, 2.84, -11.4, -6.1, -2.4], "r²SCAN+rVV10": [3.3, 3.3, -16.3, -10.1, -5.8], "optB88-vdW": [2.72, 2.72, -10.1, -5.0, -1.5], "RPBE": [0.82, 0.82, 10.1, 11.7, 12.7], "log10_prefactor": 18.9}]}, "the_precursor_alone": {"about": "One dose and purge of the precursor on the clean face at 400 °C, in rev-vdW-DF2's simulation.", "gases_given_off_less_taken_up_per_nm2": {"H2(g)": 8.7, "Ir(MeCp)(cod)(g)": -1.2}, "left_on_each_nm2": {"CCHCC*": 1.9, "C*": 1.6, "CCHCHCCCHCHC*": 0.86, "CCHCHCC*": 0.16}, "one_of_its_routes": "Ir(MeCp)(cod)(g) → Ir(s) + CCHCHCCCHCHC* + 3/2 CCHCC* + 27/4 H2(g)", "steps": [{"step": "Ir(MeCp)(cod)(g) → Ir(MeCp)(cod)*", "values": "as above"}, {"step": "Ir(MeCp)(cod)* → Ir(cod)* + (MeCp)*", "values": "as above"}, {"step": "Ir(cod)* → Ir(cyclo[CCH2CH2CHCHCH2CH2CH])* + H*", "values": "as above"}, {"step": "Ir(cyclo[CCH2CH2CHCHCH2CH2CH])* → Ir* + cyclo[CCH2CH2CHCHCH2CH2CH]*", "values": "as above"}, {"step": "cyclo[CCH2CH2CHCHCH2CH2CH]* → cyclo[CCCH2CH2CHCHCH2CH2]* + H*", "values": "as above"}, {"step": "cyclo[CCCH2CH2CHCHCH2CH2]* → cyclo[CCCH2CH2CCHCH2CH2]* + H*", "values": "as above"}, {"step": "cyclo[CCCH2CH2CCHCH2CH2]* → cyclo[CCCH2CH2CCCH2CH2]* + H*", "values": "as above"}, {"step": "cyclo[CCCH2CH2CCCH2CH2]* → cyclo[CCCH2CH2CCCH2CH]* + H*", "values": "as above"}, {"step": "cyclo[CCCH2CH2CCCH2CH]* → cyclo[CCCH2CH2CCCHCH]* + H*", "values": "as above"}, {"step": "cyclo[CCCH2CH2CCCHCH]* → cyclo[CCCH2CHCCCHCH]* + H*", "values": "as above"}, {"step": "cyclo[CCCH2CHCCCHCH]* → CCH2CHCCCHCHC*", "values": "as above"}, {"step": "CCH2CHCCCHCHC* → CCHCHCCCHCHC* + H*", "values": "as above"}, {"step": "(MeCp)* → cyclo[C(CH2)CHCHCHCH]* + H*", "values": "as above"}, {"step": "cyclo[C(CH2)CHCHCHCH]* → cyclo[C(CH)CHCHCHCH]* + H*", "values": "as above"}, {"step": "cyclo[C(CH)CHCHCHCH]* → CHCHCHCHCCH*", "values": "as above"}, {"step": "CHCHCHCHCCH* → CHCHCCHCCH* + H*", "values": "as above"}, {"step": "CHCHCCHCCH* → CHCHCCHCC* + H*", "values": "as above"}, {"step": "CHCHCCHCC* → CCHCC* + C2H2*", "values": "as above"}, {"step": "C2H2* → CHC* + H*", "values": "as above"}, {"step": "CHC* → C2* + H*", "times": "1/2", "rev-vdW-DF2": [0.73, 1.34, 0.0, 2.3, 3.9], "r²SCAN+rVV10": [0.7, 1.37, -0.4, 2.0, 3.7], "optB88-vdW": [0.73, 1.35, -0.1, 2.2, 3.9], "RPBE": [0.8, 1.4, -0.7, 1.7, 3.4], "bonds_at_the_saddle": "C–H 1.58 Å", "log10_prefactor": 14.1}, {"step": "CHC* + C2* → CCHCC*", "times": "1/2", "rev-vdW-DF2": [-0.15, 1.32, -1.1, 1.3, 3.0], "r²SCAN+rVV10": [-0.13, 1.36, -1.7, 0.9, 2.7], "optB88-vdW": [-0.12, 1.32, -1.2, 1.3, 3.0], "RPBE": [-0.13, 1.35, -1.6, 1.0, 2.8], "bonds_at_the_saddle": "C–C 2.11 Å", "log10_prefactor": 12.9}, {"step": "2 H* → H2*, with no saddle by assumption", "times": "27/4", "values": "as above"}, {"step": "H2* → H2(g)", "times": "27/4", "values": "as above"}, {"step": "Ir* → Ir(s)", "values": "as above"}]}, "by_thermodynamics": {"about": "Each reactant's most favourable overall reaction by itself or with the film, whatever its rate, among the calculated solids and this network's gases, by rev-vdW-DF2's free energy at 300 °C.", "Ir(MeCp)(cod)": {"reaction": "Ir(MeCp)(cod)(g) → Ir(s) + 37/4 C(s) + 19/4 CH4(g)", "electronic energy, and free energy at 200, 300 and 400 °C with each gas at 1 bar, in eV": {"rev-vdW-DF2": [-5.68, -8.34, -8.84, -9.31], "r²SCAN+rVV10": [-5.86, -8.53, -9.02, -9.5], "optB88-vdW": [-5.87, -8.53, -9.03, -9.5], "RPBE": [-5.0, -7.67, -8.16, -8.64]}, "agreement": "The functionals agree on the sign at 300 °C, where they differ by up to 0.87 eV, or 10% of its mean size."}, "H2": "none"}, "decomposition_in_the_gas": {"method": "Single points in Gaussian bases in our DFT code, on PBE0-D3(BJ) structures, for the single steps that a search with the learned potential OrbMol-v2 found likeliest. Saddles have transition-state theory's rates, and bonds that break without one a ceiling, from rejoining at every collision. The rates are for 10 Pa of the vapour in 100 Pa of N2, and are forward ones alone, so less is lost where the products rejoin. Surfaces, chains and routes of several steps aren't counted, and can be far faster. Against 5 measured rates of silanes' and aluminium alkyls' eliminations at high pressure, the rates were off by a mean factor of 18.1 in ωB97M-V, 19.8 in PBE0-D3(BJ) and 86.0 in r²SCAN-D4. As free-energy barriers, in ωB97M-V, 8 differences between them of over 0.2 eV (0.68 on average) were 29% off, and 100% had the right sign. So ωB97M-V missed our pass mark (tenfold, with differences under 50% off and 85% right in sign). No transition metal's rate was checked, nor the slowing at low pressure. These rates aren't in the simulation.", "Ir(MeCp)(cod)": {"fastest_at_400_°C": "Ir(MeCp)(cod) → Ir(cyclo[CH2CH2CHCHCH2CHCHCH])(MeCp) + H", "doubts": ["A cyclic diene can pass its hydrogens to the metal and on to another ligand, or lose them as H2, in several steps, which the total lacks."], "log10 of a ceiling on the calculated channels' forward rate per second at 200, 300 and 400 °C": {"ωB97M-V": [-23.8, -17.2, -12.4], "PBE0-D3(BJ)": [-21.4, -15.3, -10.9], "r²SCAN-D4": [-20.0, -14.2, -10.0], "ωB97M(2)": [-23.6, -16.8, -12.2]}}, "H2": {"fastest_at_400_°C": "H2 → 2 H", "log10 of a ceiling on the calculated channels' forward rate per second at 200, 300 and 400 °C": {"ωB97M-V": [-39.8, -31.6, -25.8], "PBE0-D3(BJ)": [-38.0, -30.1, -24.5], "r²SCAN-D4": [-39.4, -31.3, -25.6], "ωB97M(2)": [-39.8, -31.6, -25.8], "CCSD(T)": [-40.2, -31.9, -26.1]}}}}, "simulated_growth": {"about": "Simulated every 25 °C. Growth is the metal's atoms a nm² in the last cycle, and counts from 0.15. It's unlimited, as in chemical vapour deposition, if it's over 30 or if a dose of the precursor by itself still deposits over a quarter as much after 200 to 1,900 s of it, on the shared steps, which lack any traps or routes that this cycle's add. That deposit may then still be changing, by tenfold or more. What one reactant deposits otherwise is named at about that share, and etching is a net loss of the metal. Such rates assume an endless supply of gas. Self-limited growth needn't be saturated, since the cycle may clear the residues that stop a reactant by itself. A window is where growth is self-limited, the metal's share of the deposit is within 9 at.% of the film's, the precursor doesn't go on depositing with its residues, and no foreign solid is named. One is named only if it's favoured at the end of every dose (in unlimited growth, of the precursor's), among the elements and the incomplete set of compounds, nearly all binary, that were calculated. The face also has to hold over one atom a nm² of each of its foreign elements, even if only in whole ligands, so a solid may be favoured within a window too. Of several, the one that gains most for each of its atoms is named, though another may be more stable. Where the cycles swing, and no solid passes that test in all of them, one that passes it in over half of them is named. All four functionals put every checked deposition from a halide, a carbonyl or RuO4 too far uphill, by about half of its enthalpy's mean size, so a lack of growth, or etching, may be false even where they agree.", "doubt": "The precursor's carbon has no sink in the model's main runs, so any that stays shuts the face, and limits the growth by assumption. A lack of deposition by the precursor alone, or a window's upper end, is therefore no sign that it's stable. In the other limit, if its carbon can also become graphite with no barrier, which may be too easy, the precursor alone first goes on depositing at 325 °C in rev-vdW-DF2. Only bare C atoms and chains become graphite, so any other fragments can jam the face, and delay that by over 100 K.", "rev-vdW-DF2": {"outcomes": {"50 to 75 °C": "no growth of Ir", "100 to 125 °C": "no growth of Ir, with solid C favoured", "150 to 175 °C": "no growth of Ir", "200 to 225 °C": "no growth of Ir, with solid C favoured", "250 °C": "no growth of Ir", "275 to 650 °C": "self-limited growth"}, "°C": [100, 150, 200, 250, 300, 350, 400], "Ir in a cycle": [0, 0, 0, 0.085, 0.28, 0.48, 0.58], "Ir from the precursor alone, with no sink for its carbon": [0, 0, 0, 0, 0, 0, 0], "Ir from the precursor alone, if its residues can form solids, and its carbon graphite, with no barrier": [0, 0, 0, 0, 0.0065, 4.0, 73], "C left in broken ligands by its first dose": [20, 22, 22, 21, 21, 20, 17], "at_250_°C_where_the_cycles_give_no_growth": {"left_on_each_nm2": {"C*": 6.3, "CHC*": 0.06}}}, "r²SCAN+rVV10": {"outcomes": {"50 to 250 °C": "no growth of Ir", "275 to 650 °C": "self-limited growth"}, "°C": [100, 150, 200, 250, 300, 350, 400], "Ir in a cycle": [0, 0, 0, 0, 0.54, 0.83, 0.83], "Ir from the precursor alone, with no sink for its carbon": [0, 0, 0, 0, 0, 0, 0], "Ir from the precursor alone, if its residues can form solids, and its carbon graphite, with no barrier": [0, 0, 0, 0, 0, 1.8, 2.1], "C left in broken ligands by its first dose": [22, 24, 23, 23, 22, 21, 20], "at_250_°C_where_the_cycles_give_no_growth": {"left_on_each_nm2": {"CCHCHCCCHCHC*": 1.7, "H*": 1.5, "CCHCHC*": 1.1, "CHCCHCC*": 0.45}, "most_limiting_step": "None was confirmed. Making CHCCHCC* → CHCCHC* + C* ten times faster both ways raises the growth a few cycles later from 0.0013 to 0.0041, the most of 1 tried that pile up no residue, but that gain fades. Over the last 20 of 200 more cycles the mean growth is 0.00035 with that haste, and 0.00047 without. No other step was followed so long."}}, "optB88-vdW": {"outcomes": {"50 to 75 °C": "no growth of Ir", "100 °C": "no growth of Ir, with solid C favoured", "125 to 175 °C": "no growth of Ir", "200 to 225 °C": "no growth of Ir, with solid C favoured", "250 to 450 °C": "self-limited growth", "475 to 650 °C": "self-limited growth, with solid C favoured"}, "°C": [100, 150, 200, 250, 300, 350, 400], "Ir in a cycle": [0, 0, 0, 0.17, 0.49, 0.77, 0.79], "Ir from the precursor alone, with no sink for its carbon": [0, 0, 0, 0, 0, 0, 0], "Ir from the precursor alone, if its residues can form solids, and its carbon graphite, with no barrier": [0, 0, 0, 0, 0.0058, 2.1, 38], "where_the_layer_swings_from_cycle_to_cycle_so_that_the_last_ones'_mean_is_given": "275 °C", "C left in broken ligands by its first dose": [18, 21, 21, 21, 21, 20, 20], "at_225_°C_where_the_cycles_give_no_growth": {"left_on_each_nm2": {"CCHCHCCCHCHC*": 1.7, "CCHCHC*": 1.2, "CCHCC*": 0.35, "CHCCHCC*": 0.23}, "most_limiting_step": "None was confirmed. Making CHCCHCC* → CHCCHC* + C* ten times faster both ways raises the growth a few cycles later from 0.00038 to 0.0018, the most of 1 tried that pile up no residue, but that gain fades. Over the last 20 of 200 more cycles the mean growth is 0.00025 with that haste, and 0.00031 without. No other step was followed so long."}}, "RPBE": {"outcomes": {"50 to 650 °C": "no growth of Ir"}, "°C": [100, 150, 200, 250, 300, 350, 400], "Ir in a cycle": [0, 0, 0, 0, 0, 0, 0], "Ir from the precursor alone, with no sink for its carbon": [0, 0, 0, 0, 0, 0, 0], "Ir from the precursor alone, if its residues can form solids, and its carbon graphite, with no barrier": [0, 0, 0, 0, 0, 0, 0], "C left in broken ligands by its first dose": [0, 0, 0, 0.0079, 0.014, 0.024, 0.038], "at_400_°C_where_the_cycles_give_no_growth": {"left_on_each_nm2": {"C*": 1.9}, "most_limiting_step": "The face is still slowly filling with C, of which the doses remove less than they bring."}}, "rev-vdW-DF2, if every adsorbate crowds every other": {"50 °C": "no growth of Ir", "75 to 125 °C": "no growth of Ir, with solid C favoured", "150 °C": "no growth of Ir", "175 to 275 °C": "no growth of Ir, with solid C favoured", "300 to 325 °C": "self-limited growth, with solid C favoured", "350 to 650 °C": "self-limited growth"}}, "one_simulated_cycle": {"about": "Cycle 7 of rev-vdW-DF2's simulation at 350 °C, on each nm². Only the largest amounts are given.", "doses": [{"dose": "Ir(MeCp)(cod)", "gases_given_off_less_taken_up": {"H2(g)": 3.2, "Ir(MeCp)(cod)(g)": -0.48}, "left_after_its_purge": {"C*": 4.7, "CCHCC*": 0.6, "CCHCHCCCHCHC*": 0.48, "CCHCHCC*": 0.065}}, {"dose": "H2", "gases_given_off_less_taken_up": {"H2(g)": -12, "CH4(g)": 6.5, "C2H4(g)": 0.063}, "left_after_its_purge": {"C*": 4.6}}]}, "simulated_window_up_to_400_°C": {"rev-vdW-DF2": "275 to 400 °C", "r²SCAN+rVV10": "275 to 400 °C", "optB88-vdW": "250 to 400 °C", "RPBE": "none", "agreement": "The functionals disagree on whether there is one.", "rev-vdW-DF2, if every adsorbate crowds every other": "350 to 400 °C", "rev-vdW-DF2, if the steps whose tops weren't found have no barrier": "275 to 400 °C", "what the precursor's own deposition leaves of each window if its carbon can also become graphite with no barrier": {"rev-vdW-DF2": "275 to 300 °C", "r²SCAN+rVV10": "275 to 325 °C", "optB88-vdW": "250 to 300 °C"}, "caveat": "Within rev-vdW-DF2's window, a long dose of the precursor by itself favours solid C. It might go on decomposing on that solid, which the model can't show, so a real window may end far lower.", "solids_within_a_cycle": "At 350 °C rev-vdW-DF2 favours solid C after Ir(MeCp)(cod), by 0.96 eV an atom. The model keeps such atoms on top, for another dose to remove, so a real film may be less pure, or that solid."}}